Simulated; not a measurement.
{"material": "amorphous Al₂O₃ on Si", "family": "amorphous oxides melted in DFT on cubic channels", "design": {"channel": "Si", "host": "Al", "guest": null, "share": 0.2, "nitrogen": 0}, "what": "one periodic stack of amorphous Al₂O₃ and Si(001), with two interfaces", "formula": "Al54O97Si88", "method": "A stack is periodic, with two abrupt interfaces on Si(001), and has no native oxide, interlayer, hydrogen or fixed charge. The insulator has just enough extra anions to take the electrons of the faces' cut bonds. The insulator was first melted and quenched between the faces by the learned potential PET-MAD. It was melted again by Langevin dynamics in r²SCAN (420 eV, Γ point, steps of 3 fs, every mass set to 25 u), for 3.6 ps at 4500 K, and cooled over 8.1 ps. The channel was held as the potential had left it, and its outer three planes were freed below 1100 K. Then r²SCAN relaxed it for up to about eight steps at one k-point, with the channel's inner planes held, and lined up the two sides by the potentials at their atoms. The insulator's edges are medians over 6 cells of the glass alone, which PET-MAD quenched and r²SCAN relaxed. They are from PBE0 with 1/ε∞ of exact exchange, in one snapshot of PET-MAD's zero-point and 300 K vibrations. The channel's edges are HSE06's at r²SCAN's lattice, with the valence edge raised as spin–orbit coupling raises r²SCAN's. The code is our DFT code, but for the channel's lattice and spin–orbit shift and the glass's ε∞, which are VASP's.", "check_against_measurements": {"summary": "This method failed its check, on eight pairs whose measured values were already known, all by internal photoemission in one group. The insulator's conduction edge over the channel's valence edge was 0.46 eV off about its mean miss (root mean square), where 0.35 was asked. The same stacks gave about 0.6 without the DFT melt, and one value for every pair would give 0.22. The edge lay 0.4 eV too low on silicon, on average, with ZrO₂'s 0.9 eV too low, and 0.4 eV too high on Ge and GaAs. Barriers for holes weren't scored. The channel's gap, which the barrier for electrons subtracts, is unchecked, as are the density, the permittivity and the bonds.", "properties": {}}, "caveats": ["The channel's faces keep much of the shape that the potential gave them. In trials, about three quarters of silicon's bonds to the insulator outlasted the DFT melt, and a third of Ge's and GaAs's. A silica-rich glass may melt only in part, as half or more of a silica layer's bonds outlasted it too.", "A stack has a gap if r²SCAN gives it over 0.3 eV at its one k-point. The others are averaged in, and the mean is unsound if they are the majority.", "By our own rule, a cell is partly crystallised if its cations' strongest Bragg peak is over half a perfect crystal's. Glassy ones have 0.15 to 0.4 of it, and some lie between.", "The hybrid's gaps of these glasses can miss those of real films by about 2 eV either way. Silica's is 9.9 eV against a measured 8.9 (Afanas'ev and Stesmans, 2000)."], "against_photoemission": "In this design's mean, the insulator's conduction edge over the channel's valence edge is 0.46 eV below the median of 4 series of measurements (whose values span 0.6 eV), and the barrier for holes is 1.09 eV above the median of 6 series of measurements (whose values span 1.0 eV). Without the DFT melt, the insulator's conduction edge over the channel's valence edge is 1.12 eV below the median of 4 series of measurements (whose values span 0.6 eV), and the barrier for holes is 1.76 eV above the median of 6 series of measurements (whose values span 1.0 eV).", "this_stack": {"electron_barrier_ev": 1.85, "hole_barrier_ev": null, "r2scan_gap_at_one_k_point_ev": 0.576}, "mean_of_all_stacks": {"electron_barrier_ev": 1.792, "hole_barrier_ev": null, "percent_with_a_gap": 70.0}, "partly_crystallised": false, "strongest_bragg_peak_of_the_cations": 0.184, "mean_atom_of_the_channel_faces": {"bonds_to_insulator_anions": 2.0, "bonds_to_insulator_cations": 0.062, "bonds_along_the_face": 0.0, "share_with_under_four_bonds": 0.062}, "largest_force_left_ev_angstrom": 0.078, "without_the_dft_melt": {"electron_barrier_ev": null, "hole_barrier_ev": null, "why_null": "On silicon, melts by this potential put the conduction edges of Al₂O₃, AlN and ZrO₂ 0.9 to 1.7 eV below those from internal photoemission, so such melts' barriers are left null where the cations are mostly Al or mostly Zr."}, "share_of_face_bonds_that_outlasted_the_dft_melt": 0.74, "share_of_insulator_bonds_that_outlasted_it": 0.13, "oxygen_oxygen_bonds": 0, "structure_from_learned_potential": {"lattice_angstrom": [[10.88, 0.0, 0.0], [0.0, 10.88, 0.0], [0.0, 0.0, 30.815]], "sites_fractional": [["Si", 0.9766, 0.9803, 0.4417], ["Si", 0.2635, 0.2715, 0.4215], ["Si", 0.0159, 0.5391, 0.4461], ["Si", 0.232, 0.7369, 0.4465], ["Si", 0.5195, 0.028, 0.4436], ["Si", 0.7271, 0.2332, 0.4431], ["Si", 0.461, 0.467, 0.4485], ["Si", 0.7613, 0.781, 0.4454], ["Si", 0.1042, 0.3869, 0.3971], ["Si", 0.3784, 0.1159, 0.3934], ["Si", 0.1226, 0.8722, 0.3992], ["Si", 0.3726, 0.624, 0.4029], ["Si", 0.6181, 0.3781, 0.4014], ["Si", 0.8699, 0.1253, 0.3989], ["Si", 0.621, 0.8806, 0.3989], ["Si", 0.8694, 0.6341, 0.4002], ["Si", 0.9942, 0.248, 0.3537], ["Si", 0.2452, 0.994, 0.3529], ["Si", 0.9984, 0.7497, 0.3536], ["Si", 0.2508, 0.5022, 0.3545], ["Si", 0.5022, 0.2538, 0.3528], ["Si", 0.7483, 1.0, 0.3533], ["Si", 0.4979, 0.7479, 0.356], ["Si", 0.748, 0.5008, 0.3561], ["Si", 0.125, 0.125, 0.3089], ["Si", 0.375, 0.375, 0.3089], ["Si", 0.125, 0.625, 0.3089], ["Si", 0.375, 0.875, 0.3089], ["Si", 0.625, 0.125, 0.3089], ["Si", 0.875, 0.375, 0.3089], ["Si", 0.625, 0.625, 0.3089], ["Si", 0.875, 0.875, 0.3089], ["Si", 0.0, 0.0, 0.2648], ["Si", 0.25, 0.25, 0.2648], ["Si", 0.0, 0.5, 0.2648], ["Si", 0.25, 0.75, 0.2648], ["Si", 0.5, 0.0, 0.2648], ["Si", 0.75, 0.25, 0.2648], ["Si", 0.5, 0.5, 0.2648], ["Si", 0.75, 0.75, 0.2648], ["Si", 0.125, 0.375, 0.2207], ["Si", 0.375, 0.125, 0.2207], ["Si", 0.125, 0.875, 0.2207], ["Si", 0.375, 0.625, 0.2207], ["Si", 0.625, 0.375, 0.2207], ["Si", 0.875, 0.125, 0.2207], ["Si", 0.625, 0.875, 0.2207], ["Si", 0.875, 0.625, 0.2207], ["Si", 0.0, 0.25, 0.1765], ["Si", 0.25, 0.0, 0.1765], ["Si", 0.0, 0.75, 0.1765], ["Si", 0.25, 0.5, 0.1765], ["Si", 0.5, 0.25, 0.1765], ["Si", 0.75, 0.0, 0.1765], ["Si", 0.5, 0.75, 0.1765], ["Si", 0.75, 0.5, 0.1765], ["Si", 0.125, 0.125, 0.1324], ["Si", 0.375, 0.375, 0.1324], ["Si", 0.125, 0.625, 0.1324], ["Si", 0.375, 0.875, 0.1324], ["Si", 0.625, 0.125, 0.1324], ["Si", 0.875, 0.375, 0.1324], ["Si", 0.625, 0.625, 0.1324], ["Si", 0.875, 0.875, 0.1324], ["Si", 0.0006, 0.0004, 0.0896], ["Si", 0.2515, 0.251, 0.0874], ["Si", 0.0003, 0.4986, 0.0887], ["Si", 0.2543, 0.7466, 0.0892], ["Si", 0.5045, 0.9998, 0.0883], ["Si", 0.7521, 0.2499, 0.0887], ["Si", 0.4998, 0.5018, 0.0861], ["Si", 0.7481, 0.7492, 0.0865], ["Si", 0.1243, 0.3744, 0.0432], ["Si", 0.3886, 0.1347, 0.0451], ["Si", 0.1331, 0.8808, 0.0487], ["Si", 0.3755, 0.6276, 0.0406], ["Si", 0.6292, 0.3744, 0.044], ["Si", 0.8789, 0.1232, 0.045], ["Si", 0.6248, 0.8757, 0.0413], ["Si", 0.8784, 0.6237, 0.0439], ["Si", 0.9868, 0.2586, 0.9997], ["Si", 0.2715, 0.9973, 0.0066], ["Si", 0.0246, 0.7427, 0.0062], ["Si", 0.2219, 0.5236, 0.0001], ["Si", 0.5326, 0.2332, 0.997], ["Si", 0.7385, 0.0219, 0.0004], ["Si", 0.4684, 0.7842, 0.9971], ["Si", 0.7745, 0.4747, 0.0013], ["O", 0.9815, 0.8113, 0.9624], ["O", 0.2185, 0.5165, 0.8655], ["Al", 0.1343, 0.5008, 0.6399], ["O", 0.806, 0.9904, 0.9554], ["Al", 0.3761, 0.4778, 0.8513], ["O", 0.4171, 0.8602, 0.7867], ["O", 0.6194, 0.9189, 0.6489], ["Al", 0.1379, 0.6157, 0.7324], ["O", 0.0627, 0.7617, 0.7308], ["O", 0.8706, 0.3655, 0.7106], ["O", 0.9643, 0.5143, 0.9233], ["O", 0.0096, 0.125, 0.8362], ["Al", 0.8503, 0.4935, 0.6799], ["O", 0.7462, 0.3221, 0.898], ["O", 0.8573, 0.9838, 0.6187], ["O", 0.4333, 0.4951, 0.6603], ["O", 0.8852, 0.4304, 0.7949], ["O", 0.8661, 0.4049, 0.5686], ["Al", 0.4246, 0.7413, 0.5892], ["O", 0.7285, 0.523, 0.9548], ["Al", 0.1288, 0.5521, 0.9157], ["Al", 0.9002, 0.1138, 0.7931], ["O", 0.3534, 0.2142, 0.5843], ["O", 0.5667, 0.6972, 0.8567], ["O", 0.4523, 0.9896, 0.4867], ["O", 0.6361, 0.9286, 0.8919], ["Al", 0.382, 0.6902, 0.7845], ["Al", 0.5799, 0.3266, 0.901], ["O", 0.366, 0.4028, 0.7359], ["Al", 0.2367, 0.4119, 0.7717], ["O", 0.0117, 0.6532, 0.8158], ["Al", 0.7634, 0.9765, 0.6676], ["O", 0.6183, 0.8225, 0.7342], ["O", 0.9214, 0.886, 0.8775], ["O", 0.9944, 0.7686, 0.6349], ["O", 0.7789, 0.1982, 0.8172], ["O", 0.5269, 0.1977, 0.8603], ["Al", 0.0848, 0.2649, 0.8449], ["O", 0.4727, 0.0378, 0.7248], ["Al", 0.6196, 0.5609, 0.8341], ["Al", 0.5958, 0.7645, 0.9041], ["O", 0.0343, 0.0341, 0.4856], ["O", 0.1005, 0.5794, 0.5878], ["O", 0.0231, 0.8558, 0.5601], ["Al", 0.5617, 0.4885, 0.5458], ["O", 0.2713, 0.1985, 0.7061], ["Al", 0.5185, 0.4176, 0.7641], ["O", 0.6392, 0.3882, 0.8146], ["O", 0.1165, 0.9791, 0.8968], ["Al", 0.1167, 0.7454, 0.5909], ["O", 0.1232, 0.6371, 0.9895], ["O", 0.8335, 0.2327, 0.6307], ["O", 0.7832, 0.5398, 0.8603], ["Al", 0.3596, 0.6327, 0.678], ["Al", 0.6063, 0.95, 0.5891], ["O", 0.2699, 0.7522, 0.5797], ["Al", 0.3466, 0.3379, 0.6798], ["O", 0.8513, 0.6678, 0.5747], ["O", 0.7218, 0.8456, 0.5707], ["Al", 0.5437, 0.025, 0.8605], ["Al", 0.7915, 0.8994, 0.9105], ["Al", 0.1421, 0.123, 0.9225], ["O", 0.5109, 0.4611, 0.8813], ["O", 0.5129, 0.7407, 0.9504], ["O", 0.1279, 0.6318, 0.4595], ["Al", 0.1579, 0.0981, 0.6814], ["O", 0.9696, 0.4966, 0.6433], ["O", 0.9414, 0.9571, 0.7884], ["O", 0.7573, 0.7421, 0.9179], ["O", 0.6322, 0.123, 0.9895], ["O", 0.4745, 0.4834, 0.4997], ["O", 0.7801, 0.2937, 0.4869], ["Al", 0.9462, 0.1206, 0.6156], ["O", 0.8529, 0.6332, 0.7093], ["Al", 0.6939, 0.6619, 0.7335], ["Al", 0.9037, 0.3482, 0.9222], ["O", 0.8546, 0.89, 0.7008], ["Al", 0.0795, 0.9946, 0.5369], ["Al", 0.5657, 0.1652, 0.7047], ["Al", 0.1613, 0.6557, 0.8374], ["Al", 0.5418, 0.9359, 0.7643], ["Al", 0.5508, 0.8005, 0.6802], ["O", 0.5965, 0.0378, 0.8053], ["O", 0.7069, 0.5275, 0.5257], ["O", 0.5607, 0.2536, 0.7539], ["Al", 0.9417, 0.7646, 0.6894], ["O", 0.2103, 0.2121, 0.879], ["O", 0.3034, 0.7374, 0.836], ["O", 0.2336, 0.5898, 0.7796], ["O", 0.0601, 0.1179, 0.5756], ["O", 0.3161, 0.0969, 0.7977], ["O", 0.6157, 0.5028, 0.7286], ["O", 0.7217, 0.4547, 0.6463], ["Al", 0.3118, 0.9049, 0.828], ["O", 0.4265, 0.752, 0.6466], ["O", 0.5929, 0.3572, 0.5812], ["O", 0.3462, 0.3431, 0.82], ["O", 0.1749, 0.9983, 0.7289], ["O", 0.727, 0.638, 0.7894], ["O", 0.2309, 0.4745, 0.9507], ["O", 0.5063, 0.2851, 0.949], ["Al", 0.5015, 0.224, 0.6016], ["Al", 0.7484, 0.3464, 0.6038], ["O", 0.1982, 0.6147, 0.6771], ["Al", 0.8704, 0.2114, 0.6934], ["O", 0.4923, 0.2516, 0.6629], ["O", 0.2087, 0.0832, 0.9704], ["O", 0.2182, 0.3724, 0.6483], ["Al", 0.0479, 0.8389, 0.9132], ["O", 0.1168, 0.7054, 0.8947], ["O", 0.1515, 0.9001, 0.8126], ["Al", 0.9418, 0.5406, 0.5878], ["Al", 0.7046, 0.6923, 0.5445], ["Al", 0.8171, 0.5922, 0.9142], ["O", 0.7001, 0.7412, 0.4899], ["O", 0.3544, 0.3581, 0.4485], ["O", 0.7254, 0.1182, 0.6967], ["Al", 0.2374, 0.1092, 0.5883], ["O", 0.5453, 0.6383, 0.5704], ["O", 0.6036, 0.107, 0.5916], ["O", 0.6242, 0.1296, 0.4563], ["O", 0.9442, 0.1938, 0.7479], ["O", 0.8732, 0.8782, 0.4558], ["O", 0.3856, 0.0041, 0.8666], ["O", 0.2209, 0.0341, 0.6367], ["O", 0.2895, 0.7987, 0.4889], ["O", 0.005, 0.138, 0.6696], ["O", 0.2406, 0.0033, 0.5433], ["O", 0.3627, 0.8897, 0.9877], ["O", 0.4047, 0.6908, 0.7274], ["Al", 0.5892, 0.5156, 0.6715], ["Al", 0.3592, 0.9102, 0.5224], ["O", 0.4651, 0.5487, 0.8028], ["O", 0.6397, 0.6683, 0.6756], ["O", 0.0176, 0.2275, 0.946], ["Al", 0.3465, 0.185, 0.8438], ["Al", 0.8254, 0.4258, 0.5126], ["Al", 0.8046, 0.357, 0.8401], ["Al", 0.3167, 0.0817, 0.7425], ["Al", 0.0274, 0.967, 0.8429], ["Al", 0.6204, 0.2129, 0.8061], ["O", 0.9559, 0.4893, 0.4902], ["O", 0.9588, 0.3365, 0.8686], ["O", 0.1158, 0.3228, 0.7941], ["O", 0.8723, 0.3574, 0.9831], ["Al", 0.8701, 0.5863, 0.8104], ["O", 0.4709, 0.8825, 0.5658], ["Al", 0.0753, 0.9038, 0.7602], ["Al", 0.8808, 0.8316, 0.5914], ["Al", 0.9815, 0.3584, 0.7561], ["O", 0.0949, 0.4608, 0.7335]]}, "structure_after_r2scan_melt": {"lattice_angstrom": [[10.88, 0.0, 0.0], [0.0, 10.88, 0.0], [0.0, 0.0, 30.815]], "sites_fractional": [["Si", 0.9782, 0.9781, 0.4437], ["Si", 0.2615, 0.2677, 0.4357], ["Si", 0.0365, 0.5211, 0.4471], ["Si", 0.2503, 0.7487, 0.4514], ["Si", 0.5181, 0.0199, 0.4468], ["Si", 0.7359, 0.2255, 0.4372], ["Si", 0.4715, 0.4666, 0.4482], ["Si", 0.7867, 0.7828, 0.4235], ["Si", 0.1262, 0.3835, 0.3959], ["Si", 0.3794, 0.1226, 0.3989], ["Si", 0.1331, 0.8731, 0.4028], ["Si", 0.372, 0.622, 0.4039], ["Si", 0.6209, 0.3736, 0.4005], ["Si", 0.8804, 0.12, 0.3961], ["Si", 0.6131, 0.8796, 0.3988], ["Si", 0.8836, 0.6116, 0.3982], ["Si", 0.0024, 0.2524, 0.3537], ["Si", 0.2486, 0.9988, 0.3554], ["Si", 0.0023, 0.7547, 0.3556], ["Si", 0.2547, 0.5054, 0.3526], ["Si", 0.5032, 0.2508, 0.354], ["Si", 0.751, 0.9971, 0.3519], ["Si", 0.494, 0.743, 0.3567], ["Si", 0.7477, 0.4945, 0.3543], ["Si", 0.125, 0.125, 0.3089], ["Si", 0.375, 0.375, 0.3089], ["Si", 0.125, 0.625, 0.3089], ["Si", 0.375, 0.875, 0.3089], ["Si", 0.625, 0.125, 0.3089], ["Si", 0.875, 0.375, 0.3089], ["Si", 0.625, 0.625, 0.3089], ["Si", 0.875, 0.875, 0.3089], ["Si", 0.0, 0.0, 0.2648], ["Si", 0.25, 0.25, 0.2648], ["Si", 0.0, 0.5, 0.2648], ["Si", 0.25, 0.75, 0.2648], ["Si", 0.5, 0.0, 0.2648], ["Si", 0.75, 0.25, 0.2648], ["Si", 0.5, 0.5, 0.2648], ["Si", 0.75, 0.75, 0.2648], ["Si", 0.125, 0.375, 0.2207], ["Si", 0.375, 0.125, 0.2207], ["Si", 0.125, 0.875, 0.2207], ["Si", 0.375, 0.625, 0.2207], ["Si", 0.625, 0.375, 0.2207], ["Si", 0.875, 0.125, 0.2207], ["Si", 0.625, 0.875, 0.2207], ["Si", 0.875, 0.625, 0.2207], ["Si", 0.0, 0.25, 0.1765], ["Si", 0.25, 0.0, 0.1765], ["Si", 0.0, 0.75, 0.1765], ["Si", 0.25, 0.5, 0.1765], ["Si", 0.5, 0.25, 0.1765], ["Si", 0.75, 0.0, 0.1765], ["Si", 0.5, 0.75, 0.1765], ["Si", 0.75, 0.5, 0.1765], ["Si", 0.125, 0.125, 0.1324], ["Si", 0.375, 0.375, 0.1324], ["Si", 0.125, 0.625, 0.1324], ["Si", 0.375, 0.875, 0.1324], ["Si", 0.625, 0.125, 0.1324], ["Si", 0.875, 0.375, 0.1324], ["Si", 0.625, 0.625, 0.1324], ["Si", 0.875, 0.875, 0.1324], ["Si", 0.0013, 0.9981, 0.0871], ["Si", 0.2506, 0.2492, 0.0873], ["Si", 0.9997, 0.5012, 0.0888], ["Si", 0.2593, 0.7429, 0.09], ["Si", 0.5055, 0.9977, 0.0849], ["Si", 0.7529, 0.2512, 0.0877], ["Si", 0.5019, 0.4975, 0.0856], ["Si", 0.7509, 0.7542, 0.0855], ["Si", 0.1208, 0.3739, 0.0452], ["Si", 0.3836, 0.1347, 0.0405], ["Si", 0.1334, 0.8672, 0.0472], ["Si", 0.3717, 0.6172, 0.0402], ["Si", 0.6333, 0.3762, 0.0405], ["Si", 0.8772, 0.1278, 0.0428], ["Si", 0.6284, 0.876, 0.0378], ["Si", 0.8829, 0.6309, 0.0436], ["Si", 0.9824, 0.2736, 0.9992], ["Si", 0.2732, 0.9798, 0.0071], ["Si", 0.0283, 0.7333, 0.0013], ["Si", 0.221, 0.5096, 0.9979], ["Si", 0.5302, 0.2439, 0.9926], ["Si", 0.7312, 0.0327, 0.9981], ["Si", 0.4831, 0.7557, 0.9957], ["Si", 0.7817, 0.4871, 0.998], ["O", 0.8829, 0.7558, 0.8916], ["O", 0.2565, 0.3078, 0.8012], ["Al", 0.9573, 0.0197, 0.5518], ["O", 0.7851, 0.9977, 0.9489], ["Al", 0.7153, 0.4949, 0.8243], ["O", 0.6347, 0.7453, 0.8767], ["O", 0.7041, 0.6796, 0.7076], ["Al", 0.679, 0.5137, 0.7148], ["O", 0.757, 0.2477, 0.9001], ["O", 0.1003, 0.8005, 0.6601], ["O", 0.9999, 0.3177, 0.7786], ["O", 0.1266, 0.0789, 0.808], ["Al", 0.2304, 0.6921, 0.6519], ["O", 0.6391, 0.479, 0.8774], ["O", 0.8804, 0.7889, 0.6552], ["O", 0.2796, 0.6601, 0.7105], ["O", 0.9053, 0.9866, 0.6062], ["O", 0.0343, 0.8495, 0.5629], ["Al", 0.1504, 0.3916, 0.6748], ["O", 0.7251, 0.5613, 0.9573], ["Al", 0.3438, 0.4289, 0.8269], ["Al", 0.1923, 0.9824, 0.7653], ["O", 0.3747, 0.8568, 0.459], ["O", 0.4048, 0.9373, 0.8941], ["O", 0.5598, 0.417, 0.5937], ["O", 0.4446, 0.3444, 0.864], ["Al", 0.2381, 0.548, 0.746], ["Al", 0.3342, 0.3538, 0.9117], ["O", 0.497, 0.0156, 0.5015], ["Al", 0.5752, 0.9996, 0.6365], ["O", 0.9769, 0.8752, 0.8187], ["Al", 0.1369, 0.7311, 0.5499], ["O", 0.0896, 0.5654, 0.764], ["O", 0.0039, 0.2218, 0.8574], ["O", 0.062, 0.5877, 0.5558], ["O", 0.8773, 0.0799, 0.7971], ["O", 0.7897, 0.342, 0.8212], ["Al", 0.9828, 0.4553, 0.7477], ["O", 0.8453, 0.9495, 0.7175], ["Al", 0.6335, 0.6176, 0.9164], ["Al", 0.2943, 0.8762, 0.9309], ["O", 0.1854, 0.2083, 0.4754], ["O", 0.5021, 0.6634, 0.5639], ["O", 0.0162, 0.0189, 0.4948], ["Al", 0.4786, 0.5138, 0.5522], ["O", 0.3995, 0.7228, 0.6494], ["Al", 0.4245, 0.3736, 0.705], ["O", 0.2781, 0.0977, 0.7322], ["O", 0.224, 0.7455, 0.9171], ["Al", 0.4255, 0.3201, 0.6021], ["O", 0.1151, 0.6138, 0.984], ["O", 0.9019, 0.222, 0.6333], ["O", 0.266, 0.4784, 0.8746], ["Al", 0.9744, 0.8355, 0.7019], ["Al", 0.7303, 0.7346, 0.6529], ["O", 0.398, 0.2863, 0.6582], ["Al", 0.2906, 0.1257, 0.668], ["O", 0.8156, 0.4063, 0.5641], ["O", 0.9347, 0.7469, 0.7527], ["Al", 0.7176, 0.083, 0.9014], ["Al", 0.9123, 0.8993, 0.9206], ["Al", 0.1356, 0.119, 0.9242], ["O", 0.3731, 0.7015, 0.8517], ["O", 0.5153, 0.699, 0.947], ["O", 0.1324, 0.6347, 0.4554], ["Al", 0.0591, 0.2254, 0.6084], ["O", 0.0751, 0.3775, 0.5841], ["O", 0.0535, 0.216, 0.9572], ["O", 0.825, 0.6267, 0.8247], ["O", 0.6218, 0.1295, 0.9801], ["O", 0.5093, 0.5027, 0.4972], ["O", 0.8333, 0.1373, 0.5526], ["Al", 0.4432, 0.6698, 0.7009], ["O", 0.0591, 0.934, 0.7386], ["Al", 0.7667, 0.2727, 0.5297], ["Al", 0.8804, 0.3262, 0.8738], ["O", 0.4787, 0.7634, 0.7459], ["Al", 0.1869, 0.5122, 0.5885], ["Al", 0.3671, 0.8973, 0.5152], ["Al", 0.1109, 0.2418, 0.8123], ["Al", 0.8983, 0.9281, 0.7706], ["Al", 0.7847, 0.6674, 0.763], ["O", 0.6125, 0.0093, 0.7419], ["O", 0.0728, 0.1357, 0.5614], ["O", 0.8354, 0.5093, 0.7419], ["Al", 0.3801, 0.7407, 0.7939], ["O", 0.0281, 0.0068, 0.8977], ["O", 0.5674, 0.1356, 0.8848], ["O", 0.0913, 0.6586, 0.8452], ["O", 0.2371, 0.7709, 0.5078], ["O", 0.6994, 0.085, 0.6591], ["O", 0.6335, 0.0527, 0.5863], ["O", 0.997, 0.3856, 0.6959], ["Al", 0.4846, 0.8122, 0.8686], ["O", 0.727, 0.6143, 0.6175], ["O", 0.2661, 0.0136, 0.5344], ["O", 0.4684, 0.293, 0.7508], ["O", 0.3423, 0.5579, 0.7886], ["O", 0.4926, 0.8587, 0.8153], ["O", 0.2788, 0.4292, 0.9583], ["O", 0.4987, 0.3104, 0.9442], ["Al", 0.3261, 0.0248, 0.5918], ["Al", 0.7896, 0.1, 0.6084], ["O", 0.4239, 0.0381, 0.649], ["Al", 0.8574, 0.3097, 0.6795], ["O", 0.737, 0.822, 0.79], ["O", 0.217, 0.0051, 0.9565], ["O", 0.4175, 0.8959, 0.5738], ["Al", 0.0711, 0.7458, 0.7942], ["O", 0.9293, 0.4706, 0.8855], ["O", 0.2271, 0.8194, 0.7851], ["Al", 0.736, 0.0653, 0.7134], ["Al", 0.9699, 0.4559, 0.5463], ["Al", 0.2351, 0.6424, 0.8753], ["O", 0.9863, 0.4548, 0.49], ["O", 0.3689, 0.3584, 0.4552], ["O", 0.2314, 0.6876, 0.5934], ["Al", 0.1525, 0.1051, 0.5142], ["O", 0.6116, 0.2555, 0.5312], ["O", 0.733, 0.4117, 0.6677], ["O", 0.6379, 0.1174, 0.4488], ["O", 0.8044, 0.2174, 0.7262], ["O", 0.8709, 0.8728, 0.4536], ["O", 0.3837, 0.0968, 0.8164], ["O", 0.2059, 0.0397, 0.6286], ["O", 0.4106, 0.1727, 0.5765], ["O", 0.1739, 0.5269, 0.6461], ["O", 0.3341, 0.442, 0.5759], ["O", 0.3732, 0.8693, 0.9834], ["O", 0.5122, 0.5153, 0.7011], ["Al", 0.7097, 0.4612, 0.6093], ["Al", 0.4825, 0.7686, 0.6026], ["O", 0.6467, 0.557, 0.7769], ["O", 0.1653, 0.2457, 0.6527], ["O", 0.9708, 0.8271, 0.9669], ["Al", 0.5897, 0.3103, 0.8922], ["Al", 0.5431, 0.1217, 0.5446], ["Al", 0.9455, 0.6192, 0.8676], ["Al", 0.5845, 0.8767, 0.769], ["Al", 0.4074, 0.0992, 0.8713], ["Al", 0.8563, 0.2359, 0.7818], ["O", 0.8135, 0.2823, 0.4764], ["O", 0.7941, 0.9663, 0.8703], ["O", 0.2781, 0.1887, 0.9008], ["O", 0.8824, 0.3796, 0.9839], ["Al", 0.773, 0.8052, 0.8491], ["O", 0.609, 0.8382, 0.6356], ["Al", 0.9883, 0.038, 0.8405], ["Al", 0.9918, 0.8528, 0.6188], ["Al", 0.3628, 0.1934, 0.7724], ["O", 0.2598, 0.4099, 0.7166]]}, "structure_after_r2scan": {"lattice_angstrom": [[10.88, 0.0, 0.0], [0.0, 10.88, 0.0], [0.0, 0.0, 30.815]], "sites_fractional": [["Si", 0.9762, 0.9792, 0.4432], ["Si", 0.2628, 0.2685, 0.4364], ["Si", 0.0358, 0.5241, 0.4469], ["Si", 0.2514, 0.7518, 0.4511], ["Si", 0.5172, 0.0233, 0.4469], ["Si", 0.7334, 0.2279, 0.4363], ["Si", 0.4717, 0.4697, 0.4478], ["Si", 0.7835, 0.7834, 0.4245], ["Si", 0.1234, 0.3826, 0.3966], ["Si", 0.3771, 0.1219, 0.3987], ["Si", 0.1295, 0.8733, 0.4031], ["Si", 0.3722, 0.6235, 0.4042], ["Si", 0.6194, 0.3763, 0.3998], ["Si", 0.8783, 0.1219, 0.3962], ["Si", 0.6111, 0.8782, 0.399], ["Si", 0.8839, 0.6145, 0.3988], ["Si", 0.0015, 0.2516, 0.3533], ["Si", 0.2486, 0.998, 0.3551], ["Si", 0.0035, 0.7537, 0.3548], ["Si", 0.253, 0.5046, 0.3539], ["Si", 0.4995, 0.2501, 0.3536], ["Si", 0.7498, 0.9974, 0.3531], ["Si", 0.4942, 0.7436, 0.3553], ["Si", 0.7473, 0.4982, 0.3546], ["Si", 0.125, 0.125, 0.3089], ["Si", 0.375, 0.375, 0.3089], ["Si", 0.125, 0.625, 0.3089], ["Si", 0.375, 0.875, 0.3089], ["Si", 0.625, 0.125, 0.3089], ["Si", 0.875, 0.375, 0.3089], ["Si", 0.625, 0.625, 0.3089], ["Si", 0.875, 0.875, 0.3089], ["Si", 0.0, 0.0, 0.2648], ["Si", 0.25, 0.25, 0.2648], ["Si", 0.0, 0.5, 0.2648], ["Si", 0.25, 0.75, 0.2648], ["Si", 0.5, 0.0, 0.2648], ["Si", 0.75, 0.25, 0.2648], ["Si", 0.5, 0.5, 0.2648], ["Si", 0.75, 0.75, 0.2648], ["Si", 0.125, 0.375, 0.2207], ["Si", 0.375, 0.125, 0.2207], ["Si", 0.125, 0.875, 0.2207], ["Si", 0.375, 0.625, 0.2207], ["Si", 0.625, 0.375, 0.2207], ["Si", 0.875, 0.125, 0.2207], ["Si", 0.625, 0.875, 0.2207], ["Si", 0.875, 0.625, 0.2207], ["Si", 0.0, 0.25, 0.1765], ["Si", 0.25, 0.0, 0.1765], ["Si", 0.0, 0.75, 0.1765], ["Si", 0.25, 0.5, 0.1765], ["Si", 0.5, 0.25, 0.1765], ["Si", 0.75, 0.0, 0.1765], ["Si", 0.5, 0.75, 0.1765], ["Si", 0.75, 0.5, 0.1765], ["Si", 0.125, 0.125, 0.1324], ["Si", 0.375, 0.375, 0.1324], ["Si", 0.125, 0.625, 0.1324], ["Si", 0.375, 0.875, 0.1324], ["Si", 0.625, 0.125, 0.1324], ["Si", 0.875, 0.375, 0.1324], ["Si", 0.625, 0.625, 0.1324], ["Si", 0.875, 0.875, 0.1324], ["Si", 0.9982, 0.0015, 0.0873], ["Si", 0.2492, 0.2509, 0.0865], ["Si", 0.9976, 0.5021, 0.0893], ["Si", 0.2558, 0.745, 0.0895], ["Si", 0.5008, 0.001, 0.0851], ["Si", 0.7486, 0.2514, 0.0873], ["Si", 0.5001, 0.4994, 0.086], ["Si", 0.748, 0.7523, 0.0857], ["Si", 0.118, 0.3766, 0.0449], ["Si", 0.381, 0.1366, 0.0388], ["Si", 0.1287, 0.8691, 0.0478], ["Si", 0.3688, 0.6181, 0.041], ["Si", 0.6311, 0.381, 0.0405], ["Si", 0.8741, 0.1291, 0.0417], ["Si", 0.6228, 0.8736, 0.0373], ["Si", 0.879, 0.628, 0.0434], ["Si", 0.979, 0.2762, 0.9984], ["Si", 0.2698, 0.9773, 0.0066], ["Si", 0.0246, 0.7345, 0.0009], ["Si", 0.2172, 0.5128, 0.9983], ["Si", 0.5268, 0.2473, 0.9925], ["Si", 0.7272, 0.0317, 0.9974], ["Si", 0.477, 0.7539, 0.9954], ["Si", 0.7788, 0.4883, 0.9971], ["O", 0.874, 0.7577, 0.89], ["O", 0.2451, 0.3081, 0.803], ["Al", 0.9521, 0.0231, 0.5513], ["O", 0.7799, 0.9986, 0.9471], ["Al", 0.7073, 0.4967, 0.8231], ["O", 0.628, 0.7494, 0.8768], ["O", 0.6975, 0.6812, 0.7074], ["Al", 0.6682, 0.5171, 0.7156], ["O", 0.7462, 0.2482, 0.8986], ["O", 0.0939, 0.8039, 0.6597], ["O", 0.9923, 0.3182, 0.7772], ["O", 0.1161, 0.0805, 0.8076], ["Al", 0.2217, 0.6943, 0.6514], ["O", 0.6329, 0.4842, 0.8767], ["O", 0.8749, 0.7921, 0.6543], ["O", 0.2692, 0.6606, 0.71], ["O", 0.899, 0.9876, 0.6058], ["O", 0.0269, 0.854, 0.5619], ["Al", 0.142, 0.3955, 0.6744], ["O", 0.7207, 0.5586, 0.9556], ["Al", 0.3351, 0.4285, 0.8272], ["Al", 0.1817, 0.9862, 0.7648], ["O", 0.373, 0.8602, 0.4583], ["O", 0.3955, 0.9373, 0.894], ["O", 0.5519, 0.4174, 0.5931], ["O", 0.4369, 0.3451, 0.8642], ["Al", 0.2314, 0.5476, 0.7468], ["Al", 0.3263, 0.3555, 0.9124], ["O", 0.4906, 0.0151, 0.5011], ["Al", 0.5702, 0.0022, 0.6359], ["O", 0.9688, 0.8776, 0.8181], ["Al", 0.1311, 0.735, 0.5483], ["O", 0.0818, 0.5712, 0.7642], ["O", 0.9905, 0.2202, 0.8565], ["O", 0.055, 0.5919, 0.5548], ["O", 0.8696, 0.0834, 0.7958], ["O", 0.7784, 0.3438, 0.8195], ["Al", 0.976, 0.4596, 0.7471], ["O", 0.8364, 0.9496, 0.7165], ["Al", 0.6268, 0.6178, 0.9154], ["Al", 0.2877, 0.8722, 0.9304], ["O", 0.1905, 0.2137, 0.4775], ["O", 0.4982, 0.6636, 0.565], ["O", 0.0139, 0.0229, 0.4938], ["Al", 0.4722, 0.5162, 0.5518], ["O", 0.3914, 0.7258, 0.6496], ["Al", 0.4121, 0.3752, 0.7051], ["O", 0.2701, 0.0987, 0.7318], ["O", 0.2138, 0.7425, 0.9179], ["Al", 0.4177, 0.321, 0.6011], ["O", 0.113, 0.6182, 0.9848], ["O", 0.8933, 0.2246, 0.6326], ["O", 0.2561, 0.4796, 0.8749], ["Al", 0.9691, 0.8389, 0.7004], ["Al", 0.7243, 0.7357, 0.6525], ["O", 0.3887, 0.2882, 0.6573], ["Al", 0.2841, 0.1277, 0.6678], ["O", 0.8098, 0.4087, 0.564], ["O", 0.9315, 0.7505, 0.751], ["Al", 0.7082, 0.0853, 0.9006], ["Al", 0.9052, 0.8994, 0.9199], ["Al", 0.1283, 0.1164, 0.9241], ["O", 0.364, 0.7054, 0.8521], ["O", 0.5095, 0.6982, 0.947], ["O", 0.1329, 0.6339, 0.4566], ["Al", 0.0506, 0.2316, 0.6083], ["O", 0.0667, 0.3809, 0.583], ["O", 0.0457, 0.2146, 0.9566], ["O", 0.8173, 0.6294, 0.824], ["O", 0.6244, 0.1346, 0.9797], ["O", 0.5076, 0.5072, 0.4965], ["O", 0.829, 0.1395, 0.5517], ["Al", 0.4321, 0.6698, 0.7007], ["O", 0.0501, 0.9398, 0.7377], ["Al", 0.7602, 0.2753, 0.5296], ["Al", 0.8704, 0.3261, 0.8714], ["O", 0.4698, 0.7622, 0.7455], ["Al", 0.1795, 0.5173, 0.5875], ["Al", 0.3616, 0.898, 0.5149], ["Al", 0.0995, 0.2431, 0.8124], ["Al", 0.8935, 0.9311, 0.7694], ["Al", 0.7813, 0.6698, 0.7625], ["O", 0.6029, 0.0118, 0.7413], ["O", 0.0657, 0.1397, 0.5619], ["O", 0.8296, 0.5147, 0.7423], ["Al", 0.369, 0.7453, 0.7939], ["O", 0.0235, 0.0074, 0.8973], ["O", 0.5554, 0.1338, 0.8861], ["O", 0.0832, 0.6627, 0.8443], ["O", 0.2382, 0.7718, 0.5074], ["O", 0.696, 0.0869, 0.6586], ["O", 0.6284, 0.0552, 0.5853], ["O", 0.9885, 0.3943, 0.6944], ["Al", 0.478, 0.8138, 0.8671], ["O", 0.7223, 0.6166, 0.6169], ["O", 0.2579, 0.0114, 0.5349], ["O", 0.4538, 0.2936, 0.7504], ["O", 0.335, 0.5593, 0.7901], ["O", 0.4851, 0.8636, 0.814], ["O", 0.2723, 0.4325, 0.9586], ["O", 0.4916, 0.3117, 0.944], ["Al", 0.3232, 0.0279, 0.5917], ["Al", 0.7835, 0.1031, 0.6078], ["O", 0.4202, 0.0407, 0.648], ["Al", 0.8499, 0.3112, 0.6789], ["O", 0.7291, 0.8253, 0.7893], ["O", 0.2104, 0.001, 0.9559], ["O", 0.4127, 0.8962, 0.5734], ["Al", 0.0634, 0.7466, 0.7927], ["O", 0.9214, 0.4711, 0.8825], ["O", 0.2181, 0.8225, 0.7849], ["Al", 0.7278, 0.0672, 0.7132], ["Al", 0.9639, 0.4597, 0.5457], ["Al", 0.2254, 0.6423, 0.8751], ["O", 0.9784, 0.4603, 0.4894], ["O", 0.3656, 0.3645, 0.4543], ["O", 0.2238, 0.689, 0.5923], ["Al", 0.149, 0.109, 0.5145], ["O", 0.6052, 0.2565, 0.5295], ["O", 0.7251, 0.4127, 0.6678], ["O", 0.6353, 0.1193, 0.4496], ["O", 0.797, 0.2203, 0.7256], ["O", 0.8679, 0.8735, 0.4542], ["O", 0.3744, 0.096, 0.8169], ["O", 0.2016, 0.0417, 0.628], ["O", 0.4037, 0.1741, 0.575], ["O", 0.1696, 0.5299, 0.6455], ["O", 0.3282, 0.4437, 0.5741], ["O", 0.3672, 0.8659, 0.9831], ["O", 0.4999, 0.516, 0.7008], ["Al", 0.703, 0.4642, 0.6092], ["Al", 0.4753, 0.771, 0.6031], ["O", 0.6377, 0.5524, 0.7759], ["O", 0.1538, 0.2495, 0.6531], ["O", 0.9671, 0.8259, 0.9652], ["Al", 0.5821, 0.3107, 0.8921], ["Al", 0.5372, 0.1233, 0.5439], ["Al", 0.9362, 0.6204, 0.8664], ["Al", 0.5777, 0.8762, 0.7675], ["Al", 0.3989, 0.0978, 0.8716], ["Al", 0.8465, 0.2385, 0.7803], ["O", 0.8075, 0.2847, 0.4765], ["O", 0.7888, 0.9695, 0.8694], ["O", 0.2707, 0.1891, 0.9018], ["O", 0.8772, 0.3796, 0.9819], ["Al", 0.7671, 0.8081, 0.8482], ["O", 0.6028, 0.8396, 0.6356], ["Al", 0.9769, 0.0378, 0.8409], ["Al", 0.9851, 0.854, 0.6175], ["Al", 0.3527, 0.1913, 0.7733], ["O", 0.2503, 0.4114, 0.7171]]}, "definitions": "The barrier for holes is the channel's valence edge less the insulator's, and that for electrons is the insulator's conduction edge less the channel's. By our own rule, the glass's valence edge passes over one filled level for every 20 anions, which in oxides usually puts it 0.2 to 0.7 eV under the highest, and with nitrogen can put it further. Its conduction edge passes over up to as many empty levels that are spread over fewer than ten atoms.", "notes_on_the_results": {"why_null": "The main method's barriers for holes are left null, as their mean misses the measurements on this pair by over 1 eV. So are any other method's that miss by as much, and any estimate that is made from them."}, "run_times": ["r²SCAN and HSE06 on the channel's crystal in our DFT code (8 atoms): 26 s on 16 vCPUs (Intel Xeon).", "melt, quench and vibrations of the glass with PET-MAD, 6 runs (125 atoms): 1,840 to 2,189 s each on 4 vCPUs (Intel Xeon).", "r²SCAN relaxation of the glass in our DFT code, 6 runs (125 atoms): 111 to 282 s each on 16 vCPUs (AMD EPYC, Intel Xeon).", "levels of the glass in our DFT code, once with HSE06 and twice with dielectric-dependent PBE0, 6 runs (125 atoms): 141 to 354 s each on 16 vCPUs (AMD EPYC, Intel Xeon).", "melt and quench of the insulator on the channel with PET-MAD, 10 runs (239 atoms): 743 to 2,150 s each on 16 vCPUs (AMD EPYC, Intel Xeon).", "r²SCAN dynamics of the stack in our DFT code, 390 runs (239 atoms): 314 to 3,130 s each on 16 vCPUs (AMD EPYC, Intel Xeon).", "r²SCAN relaxation of the stack in our DFT code, 20 runs (239 atoms): 70 to 174 s each on 16 vCPUs (AMD EPYC, Intel Xeon)."]}